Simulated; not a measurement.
{"material": "amorphous P₀.₆Sc₀.₄O₂.₁ on GaN", "family": "amorphous insulators on GaN and silicon carbide", "design": {"channel": "GaN", "host": "P", "guest": "Sc", "share": 0.4, "nitrogen": 0}, "what": "one periodic stack of amorphous P₀.₆Sc₀.₄O₂.₁ and GaN(0001), with two interfaces", "formula": "Ga120Sc15H18N120O89P23", "method": "Quenched from the melt with the learned potential PET-MAD, and partly relaxed in r²SCAN with the channel's inner planes held. The barriers use this stack's line-up, HSE06 edges for the channel, and dielectric-dependent PBE0 edges for the vibrating glass. The channel is two mirrored halves, whose backs are capped with hydrogen and face each other across a gap.", "check_against_measurements": {"summary": "Barriers for holes were compared with 18 photoemission values from three groups, mostly of simple oxides on GaN. A change of insulator within one group's values was 0.63 eV off, against 1.03 eV for predicting no change, but among the metal oxides alone it was hardly better than predicting no change. Barriers for electrons failed the same check (1.6 eV off, no better than no change), and oxynitrides, the interface's own dipole and the other properties are unchecked.", "properties": {"barrier for holes": {"bar": "missed, with an error in a change of 0.63 eV, where 0.5 was allowed and predicting no change gives 1.03", "least_change_taken_as_resolved": "0.65 eV"}}, "failed": {"barrier for electrons": "an error in a change of 1.63 eV, against a bar of 0.50 and 1.60 for predicting no change"}}, "known_limit": "Against 12 measured cases on GaN and SiC, ten of this method's conduction edges were within about 0.8 eV, as often high as low. MgO's was about 3 eV too low, and that of an oxide of Al and Ti 1.5 eV too high. So a change in the barrier for electrons between insulators was no better than predicting none.", "caveats": ["By our own rule, a cell is partly crystallised if its cations' strongest Bragg peak is over half a perfect crystal's. Glassy ones have 0.15 to 0.4 of it, and some lie between.", "The hybrid's gaps of these glasses can miss those of real films by about 2 eV either way. Silica's is 9.9 eV against a measured 8.9 (Afanas'ev and Stesmans, 2000), and MgO's barriers on GaN are 2.3 eV for holes and 0.1 for electrons, against a measured 1.2 and 2.8 (Supardan and colleagues, 2019)."], "quench_ps": 13.8, "partly_crystallised": false, "strongest_bragg_peak_of_the_cations": 0.239, "barriers_ev": {"electrons": 4.065, "holes": 1.413}, "r2scan_gap_at_one_k_point_ev": 1.587, "largest_force_left_ev_angstrom": 0.079, "structure_from_learned_potential": {"lattice_angstrom": [[9.567, 5.524, 0.0], [-9.567, 5.524, 0.0], [0.0, 0.0, 49.59]], "sites_fractional": [["Ga", 0.0002, 0.4971, 0.5627], ["Ga", 0.1695, 0.8355, 0.5663], ["Ga", 0.9984, 0.0024, 0.567], ["Ga", 0.1694, 0.335, 0.5644], ["Ga", 0.3362, 0.665, 0.5661], ["Ga", 0.3339, 0.1635, 0.5657], ["Ga", 0.5039, 0.5006, 0.5645], ["Ga", 0.662, 0.8334, 0.5668], ["Ga", 0.497, 0.9957, 0.5662], ["Ga", 0.6684, 0.3319, 0.5649], ["Ga", 0.8345, 0.6615, 0.5668], ["Ga", 0.8332, 0.1626, 0.5662], ["N", 0.1687, 0.6672, 0.5537], ["N", 0.3333, 0.999, 0.5518], ["N", 0.1679, 0.1665, 0.5535], ["N", 0.3373, 0.5004, 0.5522], ["N", 0.4947, 0.8311, 0.5521], ["N", 0.5005, 0.3308, 0.5531], ["N", 0.6716, 0.6693, 0.5538], ["N", 0.8314, 0.9965, 0.5528], ["N", 0.6661, 0.1627, 0.5538], ["N", 0.8331, 0.4988, 0.5512], ["N", 0.9996, 0.8335, 0.555], ["N", 0.9998, 0.3291, 0.5523], ["Ga", 0.168, 0.6678, 0.5137], ["Ga", 0.3337, 0.9998, 0.5132], ["Ga", 0.1668, 0.1662, 0.5137], ["Ga", 0.3341, 0.5006, 0.5131], ["Ga", 0.4993, 0.8332, 0.5134], ["Ga", 0.4999, 0.3326, 0.5135], ["Ga", 0.6681, 0.668, 0.5139], ["Ga", 0.8329, 0.9992, 0.5137], ["Ga", 0.6664, 0.1655, 0.5139], ["Ga", 0.8328, 0.5002, 0.5127], ["Ga", 0.9999, 0.8334, 0.5144], ["Ga", 0.9995, 0.3319, 0.513], ["N", 0.0, 0.5, 0.5005], ["N", 0.1667, 0.8333, 0.5005], ["N", 0.0, 0.0, 0.5005], ["N", 0.1667, 0.3333, 0.5005], ["N", 0.3333, 0.6667, 0.5005], ["N", 0.3333, 0.1667, 0.5005], ["N", 0.5, 0.5, 0.5005], ["N", 0.6667, 0.8333, 0.5005], ["N", 0.5, 0.0, 0.5005], ["N", 0.6667, 0.3333, 0.5005], ["N", 0.8333, 0.6667, 0.5005], ["N", 0.8333, 0.1667, 0.5005], ["Ga", 0.0, 0.5, 0.461], ["Ga", 0.1667, 0.8333, 0.461], ["Ga", 0.0, 0.0, 0.461], ["Ga", 0.1667, 0.3333, 0.461], ["Ga", 0.3333, 0.6667, 0.461], ["Ga", 0.3333, 0.1667, 0.461], ["Ga", 0.5, 0.5, 0.461], ["Ga", 0.6667, 0.8333, 0.461], ["Ga", 0.5, 0.0, 0.461], ["Ga", 0.6667, 0.3333, 0.461], ["Ga", 0.8333, 0.6667, 0.461], ["Ga", 0.8333, 0.1667, 0.461], ["N", 0.1667, 0.6667, 0.4481], ["N", 0.3333, 1.0, 0.4481], ["N", 0.1667, 0.1667, 0.4481], ["N", 0.3333, 0.5, 0.4481], ["N", 0.5, 0.8333, 0.4481], ["N", 0.5, 0.3333, 0.4481], ["N", 0.6667, 0.6667, 0.4481], ["N", 0.8333, 1.0, 0.4481], ["N", 0.6667, 0.1667, 0.4481], ["N", 0.8333, 0.5, 0.4481], ["N", 0.0, 0.8333, 0.4481], ["N", 1.0, 0.3333, 0.4481], ["Ga", 0.1667, 0.6667, 0.4087], ["Ga", 0.3333, 1.0, 0.4087], ["Ga", 0.1667, 0.1667, 0.4087], ["Ga", 0.3333, 0.5, 0.4087], ["Ga", 0.5, 0.8333, 0.4087], ["Ga", 0.5, 0.3333, 0.4087], ["Ga", 0.6667, 0.6667, 0.4087], ["Ga", 0.8333, 1.0, 0.4087], ["Ga", 0.6667, 0.1667, 0.4087], ["Ga", 0.8333, 0.5, 0.4087], ["Ga", 0.0, 0.8333, 0.4087], ["Ga", 1.0, 0.3333, 0.4087], ["N", 0.0, 0.5, 0.3958], ["N", 0.1667, 0.8333, 0.3958], ["N", 0.0, 0.0, 0.3958], ["N", 0.1667, 0.3333, 0.3958], ["N", 0.3333, 0.6667, 0.3958], ["N", 0.3333, 0.1667, 0.3958], ["N", 0.5, 0.5, 0.3958], ["N", 0.6667, 0.8333, 0.3958], ["N", 0.5, 0.0, 0.3958], ["N", 0.6667, 0.3333, 0.3958], ["N", 0.8333, 0.6667, 0.3958], ["N", 0.8333, 0.1667, 0.3958], ["Ga", 0.0, 0.5, 0.3563], ["Ga", 0.1667, 0.8333, 0.3563], ["Ga", 0.0, 0.0, 0.3563], ["Ga", 0.1667, 0.3333, 0.3563], ["Ga", 0.3333, 0.6667, 0.3563], ["Ga", 0.3333, 0.1667, 0.3563], ["Ga", 0.5, 0.5, 0.3563], ["Ga", 0.6667, 0.8333, 0.3563], ["Ga", 0.5, 0.0, 0.3563], ["Ga", 0.6667, 0.3333, 0.3563], ["Ga", 0.8333, 0.6667, 0.3563], ["Ga", 0.8333, 0.1667, 0.3563], ["N", 0.1667, 0.6667, 0.3434], ["N", 0.3333, 1.0, 0.3434], ["N", 0.1667, 0.1667, 0.3434], ["N", 0.3333, 0.5, 0.3434], ["N", 0.5, 0.8333, 0.3434], ["N", 0.5, 0.3333, 0.3434], ["N", 0.6667, 0.6667, 0.3434], ["N", 0.8333, 1.0, 0.3434], ["N", 0.6667, 0.1667, 0.3434], ["N", 0.8333, 0.5, 0.3434], ["N", 0.0, 0.8333, 0.3434], ["N", 1.0, 0.3333, 0.3434], ["H", 0.3333, 1.0, 0.3228], ["H", 0.1667, 0.1667, 0.3228], ["H", 0.3333, 0.5, 0.3228], ["H", 0.5, 0.8333, 0.3228], ["H", 0.6667, 0.6667, 0.3228], ["H", 0.6667, 0.1667, 0.3228], ["H", 0.8333, 0.5, 0.3228], ["H", 0.0, 0.8333, 0.3228], ["H", 1.0, 0.3333, 0.3228], ["Ga", 0.995, 0.496, 0.0008], ["Ga", 0.1635, 0.8311, 0.0002], ["Ga", 0.9971, 0.9955, 0.0011], ["Ga", 0.1683, 0.3328, 0.9996], ["Ga", 0.3297, 0.6669, 0.002], ["Ga", 0.3292, 0.1593, 0.0009], ["Ga", 0.496, 0.4903, 0.0001], ["Ga", 0.6515, 0.8201, 0.9999], ["Ga", 0.4991, 0.9992, 0.0006], ["Ga", 0.6674, 0.3273, 0.0012], ["Ga", 0.8292, 0.6578, 0.0015], ["Ga", 0.8291, 0.1591, 0.9982], ["N", 0.161, 0.6637, 0.0128], ["N", 0.3298, 0.9945, 0.0136], ["N", 0.1634, 0.1649, 0.0132], ["N", 0.3333, 0.4996, 0.0128], ["N", 0.4962, 0.832, 0.0141], ["N", 0.4984, 0.3251, 0.0128], ["N", 0.6614, 0.659, 0.0124], ["N", 0.8254, 0.9887, 0.0114], ["N", 0.6693, 0.1642, 0.0137], ["N", 0.83, 0.4939, 0.0148], ["N", 0.9945, 0.8276, 0.0131], ["N", 0.9987, 0.3284, 0.0113], ["Ga", 0.1657, 0.6667, 0.0525], ["Ga", 0.3332, 0.9992, 0.0526], ["Ga", 0.1665, 0.1669, 0.0525], ["Ga", 0.3335, 0.4999, 0.0524], ["Ga", 0.5001, 0.834, 0.0529], ["Ga", 0.5003, 0.3321, 0.0524], ["Ga", 0.666, 0.6658, 0.0523], ["Ga", 0.8319, 0.9987, 0.0518], ["Ga", 0.6675, 0.1666, 0.0525], ["Ga", 0.8329, 0.499, 0.0532], ["Ga", 0.9995, 0.8325, 0.0525], ["Ga", 0.9995, 0.3322, 0.0517], ["N", 0.0, 0.5, 0.0653], ["N", 0.1667, 0.8333, 0.0653], ["N", 0.0, 0.0, 0.0653], ["N", 0.1667, 0.3333, 0.0653], ["N", 0.3333, 0.6667, 0.0653], ["N", 0.3333, 0.1667, 0.0653], ["N", 0.5, 0.5, 0.0653], ["N", 0.6667, 0.8333, 0.0653], ["N", 0.5, 0.0, 0.0653], ["N", 0.6667, 0.3333, 0.0653], ["N", 0.8333, 0.6667, 0.0653], ["N", 0.8333, 0.1667, 0.0653], ["Ga", 0.0, 0.5, 0.1047], ["Ga", 0.1667, 0.8333, 0.1047], ["Ga", 0.0, 0.0, 0.1047], ["Ga", 0.1667, 0.3333, 0.1047], ["Ga", 0.3333, 0.6667, 0.1047], ["Ga", 0.3333, 0.1667, 0.1047], ["Ga", 0.5, 0.5, 0.1047], ["Ga", 0.6667, 0.8333, 0.1047], ["Ga", 0.5, 0.0, 0.1047], ["Ga", 0.6667, 0.3333, 0.1047], ["Ga", 0.8333, 0.6667, 0.1047], ["Ga", 0.8333, 0.1667, 0.1047], ["N", 0.1667, 0.6667, 0.1177], ["N", 0.3333, 1.0, 0.1177], ["N", 0.1667, 0.1667, 0.1177], ["N", 0.3333, 0.5, 0.1177], ["N", 0.5, 0.8333, 0.1177], ["N", 0.5, 0.3333, 0.1177], ["N", 0.6667, 0.6667, 0.1177], ["N", 0.8333, 1.0, 0.1177], ["N", 0.6667, 0.1667, 0.1177], ["N", 0.8333, 0.5, 0.1177], ["N", 0.0, 0.8333, 0.1177], ["N", 1.0, 0.3333, 0.1177], ["Ga", 0.1667, 0.6667, 0.1571], ["Ga", 0.3333, 1.0, 0.1571], ["Ga", 0.1667, 0.1667, 0.1571], ["Ga", 0.3333, 0.5, 0.1571], ["Ga", 0.5, 0.8333, 0.1571], ["Ga", 0.5, 0.3333, 0.1571], ["Ga", 0.6667, 0.6667, 0.1571], ["Ga", 0.8333, 1.0, 0.1571], ["Ga", 0.6667, 0.1667, 0.1571], ["Ga", 0.8333, 0.5, 0.1571], ["Ga", 0.0, 0.8333, 0.1571], ["Ga", 1.0, 0.3333, 0.1571], ["N", 0.0, 0.5, 0.17], ["N", 0.1667, 0.8333, 0.17], ["N", 0.0, 0.0, 0.17], ["N", 0.1667, 0.3333, 0.17], ["N", 0.3333, 0.6667, 0.17], ["N", 0.3333, 0.1667, 0.17], ["N", 0.5, 0.5, 0.17], ["N", 0.6667, 0.8333, 0.17], ["N", 0.5, 0.0, 0.17], ["N", 0.6667, 0.3333, 0.17], ["N", 0.8333, 0.6667, 0.17], ["N", 0.8333, 0.1667, 0.17], ["Ga", 0.0, 0.5, 0.2095], ["Ga", 0.1667, 0.8333, 0.2095], ["Ga", 0.0, 0.0, 0.2095], ["Ga", 0.1667, 0.3333, 0.2095], ["Ga", 0.3333, 0.6667, 0.2095], ["Ga", 0.3333, 0.1667, 0.2095], ["Ga", 0.5, 0.5, 0.2095], ["Ga", 0.6667, 0.8333, 0.2095], ["Ga", 0.5, 0.0, 0.2095], ["Ga", 0.6667, 0.3333, 0.2095], ["Ga", 0.8333, 0.6667, 0.2095], ["Ga", 0.8333, 0.1667, 0.2095], ["N", 0.1667, 0.6667, 0.2224], ["N", 0.3333, 1.0, 0.2224], ["N", 0.1667, 0.1667, 0.2224], ["N", 0.3333, 0.5, 0.2224], ["N", 0.5, 0.8333, 0.2224], ["N", 0.5, 0.3333, 0.2224], ["N", 0.6667, 0.6667, 0.2224], ["N", 0.8333, 1.0, 0.2224], ["N", 0.6667, 0.1667, 0.2224], ["N", 0.8333, 0.5, 0.2224], ["N", 0.0, 0.8333, 0.2224], ["N", 1.0, 0.3333, 0.2224], ["H", 0.3333, 1.0, 0.243], ["H", 0.1667, 0.1667, 0.243], ["H", 0.3333, 0.5, 0.243], ["H", 0.5, 0.8333, 0.243], ["H", 0.6667, 0.6667, 0.243], ["H", 0.6667, 0.1667, 0.243], ["H", 0.8333, 0.5, 0.243], ["H", 0.0, 0.8333, 0.243], ["H", 1.0, 0.3333, 0.243], ["O", 0.859, 0.4604, 0.6419], ["O", 0.9775, 0.4833, 0.5997], ["O", 0.7819, 0.2515, 0.6758], ["O", 0.7956, 0.7779, 0.7105], ["O", 0.3655, 0.5165, 0.8399], ["P", 0.8483, 0.4829, 0.6114], ["O", 0.7895, 0.8159, 0.924], ["O", 0.9976, 0.0393, 0.6036], ["O", 0.673, 0.8514, 0.757], ["O", 0.2849, 0.1233, 0.9645], ["O", 0.1985, 0.1896, 0.7706], ["P", 0.9883, 0.1734, 0.8754], ["O", 0.6138, 0.8435, 0.6005], ["O", 0.1252, 0.195, 0.8633], ["P", 0.6918, 0.0938, 0.6843], ["O", 0.5785, 0.9967, 0.8115], ["Sc", 0.6036, 0.8426, 0.6383], ["P", 0.5158, 0.7581, 0.7549], ["Sc", 0.2269, 0.1566, 0.8941], ["O", 0.995, 0.1119, 0.9034], ["P", 0.2557, 0.4945, 0.6197], ["O", 0.59, 0.0764, 0.7067], ["O", 0.6319, 0.4886, 0.8483], ["O", 0.3284, 0.6943, 0.9651], ["O", 0.9409, 0.5026, 0.8715], ["O", 0.0057, 0.322, 0.8842], ["O", 0.7933, 0.5632, 0.6898], ["O", 0.447, 0.6103, 0.762], ["P", 0.622, 0.3968, 0.8229], ["Sc", 0.7549, 0.171, 0.8297], ["O", 0.1981, 0.87, 0.6033], ["O", 0.0052, 0.2022, 0.6411], ["O", 0.8297, 0.4965, 0.923], ["P", 0.4473, 0.7106, 0.9468], ["O", 0.6916, 0.3137, 0.8319], ["O", 0.8026, 0.6049, 0.9654], ["Sc", 0.4241, 0.0281, 0.6809], ["O", 0.687, 0.8014, 0.8777], ["O", 0.3332, 0.0042, 0.6444], ["P", 0.7518, 0.7376, 0.8975], ["O", 0.8422, 0.1497, 0.6033], ["O", 0.184, 0.3672, 0.6012], ["O", 0.3315, 0.6318, 0.6037], ["Sc", 0.5684, 0.9129, 0.8887], ["Sc", 0.8114, 0.9593, 0.7264], ["O", 0.7082, 0.3422, 0.9629], ["O", 0.4902, 0.7855, 0.7239], ["O", 0.5297, 0.498, 0.6009], ["O", 0.4703, 0.7949, 0.922], ["O", 0.17, 0.335, 0.7346], ["Sc", 0.7678, 0.4981, 0.8842], ["P", 0.0192, 0.4333, 0.8613], ["P", 0.316, 0.6244, 0.8441], ["P", 0.3315, 0.0022, 0.6137], ["O", 0.5088, 0.2431, 0.6879], ["Sc", 0.7037, 0.4621, 0.7597], ["O", 0.4313, 0.7226, 0.8653], ["O", 0.0126, 0.0629, 0.7356], ["O", 0.3866, 0.1468, 0.8766], ["P", 0.5015, 0.9817, 0.7856], ["O", 0.6044, 0.0902, 0.7643], ["O", 0.8235, 0.1958, 0.7922], ["P", 0.3778, 0.7315, 0.7002], ["O", 0.819, 0.1319, 0.9617], ["O", 0.8298, 0.1435, 0.7428], ["O", 0.1599, 0.0029, 0.922], ["P", 0.1565, 0.1818, 0.7411], ["O", 0.6997, 0.4953, 0.7996], ["O", 0.8084, 0.9656, 0.6386], ["O", 0.8553, 0.0969, 0.8592], ["O", 0.3812, 0.0105, 0.7874], ["P", 0.2158, 0.422, 0.7068], ["P", 0.5192, 0.142, 0.8843], ["P", 0.3382, 0.4045, 0.9458], ["O", 0.2592, 0.5818, 0.7126], ["O", 0.3418, 0.4189, 0.6967], ["Sc", 0.6492, 0.1361, 0.9392], ["O", 0.146, 0.8601, 0.9634], ["O", 0.9681, 0.5078, 0.9641], ["O", 0.0209, 0.0001, 0.9626], ["O", 0.3349, 0.1355, 0.6027], ["O", 0.6258, 0.5808, 0.8989], ["Sc", 0.6882, 0.3882, 0.6688], ["O", 0.2024, 0.3544, 0.9621], ["O", 0.7191, 0.0362, 0.9139], ["O", 0.7107, 0.3547, 0.6016], ["O", 0.9668, 0.3531, 0.8358], ["O", 0.8491, 0.619, 0.6038], ["O", 0.4436, 0.7224, 0.6748], ["O", 0.457, 0.4224, 0.9644], ["O", 0.6211, 0.5258, 0.725], ["Sc", 0.9822, 0.3512, 0.6562], ["O", 0.4461, 0.8346, 0.7718], ["Sc", 0.8604, 0.0192, 0.9341], ["O", 0.5032, 0.3034, 0.7544], ["P", 0.1565, 0.9947, 0.9523], ["O", 0.2862, 0.6899, 0.8216], ["O", 0.0843, 0.3647, 0.6905], ["P", 0.5253, 0.5188, 0.6311], ["O", 0.3649, 0.4732, 0.637], ["O", 0.1608, 0.5026, 0.6405], ["O", 0.4623, 0.9979, 0.6032], ["O", 0.6128, 0.6651, 0.6412], ["O", 0.867, 0.7197, 0.8849], ["P", 0.8304, 0.4928, 0.9529], ["P", 0.7742, 0.6331, 0.7151], ["O", 0.5734, 0.0739, 0.8636], ["Sc", 0.3749, 0.1914, 0.7819], ["O", 0.5182, 0.0274, 0.9652], ["P", 0.772, 0.1972, 0.7637], ["O", 0.315, 0.317, 0.9208], ["O", 0.3902, 0.5568, 0.9345], ["O", 0.6361, 0.2876, 0.8928], ["O", 0.5897, 0.0166, 0.6601], ["O", 0.1789, 0.5412, 0.8636], ["O", 0.7861, 0.3381, 0.7573], ["O", 0.5794, 0.7534, 0.9641], ["O", 0.5579, 0.42, 0.6462], ["O", 0.261, 0.1691, 0.723], ["P", 0.9121, 0.0853, 0.6212], ["O", 0.4682, 0.2988, 0.8157], ["Sc", 0.452, 0.3338, 0.7151], ["Sc", 0.5376, 0.6008, 0.8622], ["O", 0.4873, 0.0439, 0.9089], ["O", 0.8587, 0.627, 0.7392], ["O", 0.3182, 0.8288, 0.6991], ["O", 0.7819, 0.0305, 0.6911]]}, "structure_after_r2scan": {"lattice_angstrom": [[9.567, 5.524, 0.0], [-9.567, 5.524, 0.0], [0.0, 0.0, 49.59]], "sites_fractional": [["Ga", 0.0008, 0.4992, 0.5629], ["Ga", 0.1712, 0.8382, 0.5667], ["Ga", 0.0001, 0.0066, 0.5672], ["Ga", 0.1709, 0.3378, 0.5648], ["Ga", 0.3371, 0.6672, 0.5659], ["Ga", 0.3355, 0.1657, 0.5657], ["Ga", 0.5046, 0.5027, 0.5645], ["Ga", 0.663, 0.8356, 0.5672], ["Ga", 0.4988, 0.998, 0.5663], ["Ga", 0.67, 0.3346, 0.5651], ["Ga", 0.8355, 0.6645, 0.5666], ["Ga", 0.8339, 0.1646, 0.5662], ["N", 0.1694, 0.6695, 0.5536], ["N", 0.3347, 0.001, 0.5517], ["N", 0.1699, 0.1695, 0.5535], ["N", 0.3384, 0.5026, 0.5521], ["N", 0.4962, 0.8333, 0.5522], ["N", 0.5022, 0.3332, 0.5531], ["N", 0.6724, 0.6715, 0.5537], ["N", 0.8327, 0.9988, 0.5528], ["N", 0.6673, 0.1654, 0.5538], ["N", 0.8342, 0.5012, 0.5511], ["N", 0.0015, 0.8371, 0.5552], ["N", 0.001, 0.3314, 0.5524], ["Ga", 0.1681, 0.6682, 0.5138], ["Ga", 0.3338, 0.0, 0.5133], ["Ga", 0.1671, 0.1667, 0.5139], ["Ga", 0.3341, 0.5008, 0.5131], ["Ga", 0.4995, 0.8336, 0.5135], ["Ga", 0.5001, 0.3329, 0.5136], ["Ga", 0.6683, 0.6685, 0.514], ["Ga", 0.833, 0.9994, 0.5139], ["Ga", 0.6665, 0.1659, 0.514], ["Ga", 0.8329, 0.5004, 0.5127], ["Ga", 0.0002, 0.8341, 0.5146], ["Ga", 0.9997, 0.3322, 0.5132], ["N", 0.0, 0.5, 0.5005], ["N", 0.1667, 0.8333, 0.5005], ["N", 0.0, 0.0, 0.5005], ["N", 0.1667, 0.3333, 0.5005], ["N", 0.3333, 0.6667, 0.5005], ["N", 0.3333, 0.1667, 0.5005], ["N", 0.5, 0.5, 0.5005], ["N", 0.6667, 0.8333, 0.5005], ["N", 0.5, 0.0, 0.5005], ["N", 0.6667, 0.3333, 0.5005], ["N", 0.8333, 0.6667, 0.5005], ["N", 0.8333, 0.1667, 0.5005], ["Ga", 0.0, 0.5, 0.461], ["Ga", 0.1667, 0.8333, 0.461], ["Ga", 0.0, 0.0, 0.461], ["Ga", 0.1667, 0.3333, 0.461], ["Ga", 0.3333, 0.6667, 0.461], ["Ga", 0.3333, 0.1667, 0.461], ["Ga", 0.5, 0.5, 0.461], ["Ga", 0.6667, 0.8333, 0.461], ["Ga", 0.5, 0.0, 0.461], ["Ga", 0.6667, 0.3333, 0.461], ["Ga", 0.8333, 0.6667, 0.461], ["Ga", 0.8333, 0.1667, 0.461], ["N", 0.1667, 0.6667, 0.4481], ["N", 0.3333, 1.0, 0.4481], ["N", 0.1667, 0.1667, 0.4481], ["N", 0.3333, 0.5, 0.4481], ["N", 0.5, 0.8333, 0.4481], ["N", 0.5, 0.3333, 0.4481], ["N", 0.6667, 0.6667, 0.4481], ["N", 0.8333, 1.0, 0.4481], ["N", 0.6667, 0.1667, 0.4481], ["N", 0.8333, 0.5, 0.4481], ["N", 0.0, 0.8333, 0.4481], ["N", 1.0, 0.3333, 0.4481], ["Ga", 0.1667, 0.6667, 0.4087], ["Ga", 0.3333, 1.0, 0.4087], ["Ga", 0.1667, 0.1667, 0.4087], ["Ga", 0.3333, 0.5, 0.4087], ["Ga", 0.5, 0.8333, 0.4087], ["Ga", 0.5, 0.3333, 0.4087], ["Ga", 0.6667, 0.6667, 0.4087], ["Ga", 0.8333, 1.0, 0.4087], ["Ga", 0.6667, 0.1667, 0.4087], ["Ga", 0.8333, 0.5, 0.4087], ["Ga", 0.0, 0.8333, 0.4087], ["Ga", 1.0, 0.3333, 0.4087], ["N", 0.0, 0.5, 0.3958], ["N", 0.1667, 0.8333, 0.3958], ["N", 0.0, 0.0, 0.3958], ["N", 0.1667, 0.3333, 0.3958], ["N", 0.3333, 0.6667, 0.3958], ["N", 0.3333, 0.1667, 0.3958], ["N", 0.5, 0.5, 0.3958], ["N", 0.6667, 0.8333, 0.3958], ["N", 0.5, 0.0, 0.3958], ["N", 0.6667, 0.3333, 0.3958], ["N", 0.8333, 0.6667, 0.3958], ["N", 0.8333, 0.1667, 0.3958], ["Ga", 0.0, 0.5, 0.3563], ["Ga", 0.1667, 0.8333, 0.3563], ["Ga", 0.0, 0.0, 0.3563], ["Ga", 0.1667, 0.3333, 0.3563], ["Ga", 0.3333, 0.6667, 0.3563], ["Ga", 0.3333, 0.1667, 0.3563], ["Ga", 0.5, 0.5, 0.3563], ["Ga", 0.6667, 0.8333, 0.3563], ["Ga", 0.5, 0.0, 0.3563], ["Ga", 0.6667, 0.3333, 0.3563], ["Ga", 0.8333, 0.6667, 0.3563], ["Ga", 0.8333, 0.1667, 0.3563], ["N", 0.1667, 0.6667, 0.3434], ["N", 0.3333, 1.0, 0.3434], ["N", 0.1667, 0.1667, 0.3434], ["N", 0.3333, 0.5, 0.3434], ["N", 0.5, 0.8333, 0.3434], ["N", 0.5, 0.3333, 0.3434], ["N", 0.6667, 0.6667, 0.3434], ["N", 0.8333, 1.0, 0.3434], ["N", 0.6667, 0.1667, 0.3434], ["N", 0.8333, 0.5, 0.3434], ["N", 0.0, 0.8333, 0.3434], ["N", 1.0, 0.3333, 0.3434], ["H", 0.3333, 1.0, 0.3228], ["H", 0.1667, 0.1667, 0.3228], ["H", 0.3333, 0.5, 0.3228], ["H", 0.5, 0.8333, 0.3228], ["H", 0.6667, 0.6667, 0.3228], ["H", 0.6667, 0.1667, 0.3228], ["H", 0.8333, 0.5, 0.3228], ["H", 0.0, 0.8333, 0.3228], ["H", 1.0, 0.3333, 0.3228], ["Ga", 0.9964, 0.4991, 0.0007], ["Ga", 0.1644, 0.8346, 0.9996], ["Ga", 0.9981, 0.9989, 0.0007], ["Ga", 0.1698, 0.3359, 0.9992], ["Ga", 0.3311, 0.6707, 0.0014], ["Ga", 0.3304, 0.1623, 0.0006], ["Ga", 0.497, 0.4941, 0.9998], ["Ga", 0.6525, 0.8224, 0.9996], ["Ga", 0.5006, 0.0019, 0.0002], ["Ga", 0.6686, 0.331, 0.0011], ["Ga", 0.8302, 0.6615, 0.0016], ["Ga", 0.8307, 0.1631, 0.9982], ["N", 0.1624, 0.6674, 0.0125], ["N", 0.331, 0.9973, 0.0134], ["N", 0.1647, 0.168, 0.013], ["N", 0.3342, 0.5028, 0.0126], ["N", 0.4976, 0.8347, 0.014], ["N", 0.4991, 0.3283, 0.0126], ["N", 0.6622, 0.6615, 0.0125], ["N", 0.8263, 0.9916, 0.0112], ["N", 0.6703, 0.1676, 0.0136], ["N", 0.8313, 0.497, 0.0149], ["N", 0.996, 0.8312, 0.013], ["N", 0.0008, 0.332, 0.0114], ["Ga", 0.1659, 0.6672, 0.0523], ["Ga", 0.3334, 0.9995, 0.0524], ["Ga", 0.1667, 0.1674, 0.0524], ["Ga", 0.3334, 0.5003, 0.0522], ["Ga", 0.5001, 0.8343, 0.0527], ["Ga", 0.5002, 0.3324, 0.0523], ["Ga", 0.6659, 0.6661, 0.0522], ["Ga", 0.8319, 0.9988, 0.0516], ["Ga", 0.6674, 0.1669, 0.0524], ["Ga", 0.833, 0.4993, 0.0532], ["Ga", 0.9998, 0.8331, 0.0524], ["Ga", 1.0, 0.3328, 0.0516], ["N", 0.0, 0.5, 0.0653], ["N", 0.1667, 0.8333, 0.0653], ["N", 0.0, 0.0, 0.0653], ["N", 0.1667, 0.3333, 0.0653], ["N", 0.3333, 0.6667, 0.0653], ["N", 0.3333, 0.1667, 0.0653], ["N", 0.5, 0.5, 0.0653], ["N", 0.6667, 0.8333, 0.0653], ["N", 0.5, 0.0, 0.0653], ["N", 0.6667, 0.3333, 0.0653], ["N", 0.8333, 0.6667, 0.0653], ["N", 0.8333, 0.1667, 0.0653], ["Ga", 0.0, 0.5, 0.1047], ["Ga", 0.1667, 0.8333, 0.1047], ["Ga", 0.0, 0.0, 0.1047], ["Ga", 0.1667, 0.3333, 0.1047], ["Ga", 0.3333, 0.6667, 0.1047], ["Ga", 0.3333, 0.1667, 0.1047], ["Ga", 0.5, 0.5, 0.1047], ["Ga", 0.6667, 0.8333, 0.1047], ["Ga", 0.5, 0.0, 0.1047], ["Ga", 0.6667, 0.3333, 0.1047], ["Ga", 0.8333, 0.6667, 0.1047], ["Ga", 0.8333, 0.1667, 0.1047], ["N", 0.1667, 0.6667, 0.1177], ["N", 0.3333, 1.0, 0.1177], ["N", 0.1667, 0.1667, 0.1177], ["N", 0.3333, 0.5, 0.1177], ["N", 0.5, 0.8333, 0.1177], ["N", 0.5, 0.3333, 0.1177], ["N", 0.6667, 0.6667, 0.1177], ["N", 0.8333, 1.0, 0.1177], ["N", 0.6667, 0.1667, 0.1177], ["N", 0.8333, 0.5, 0.1177], ["N", 0.0, 0.8333, 0.1177], ["N", 1.0, 0.3333, 0.1177], ["Ga", 0.1667, 0.6667, 0.1571], ["Ga", 0.3333, 1.0, 0.1571], ["Ga", 0.1667, 0.1667, 0.1571], ["Ga", 0.3333, 0.5, 0.1571], ["Ga", 0.5, 0.8333, 0.1571], ["Ga", 0.5, 0.3333, 0.1571], ["Ga", 0.6667, 0.6667, 0.1571], ["Ga", 0.8333, 1.0, 0.1571], ["Ga", 0.6667, 0.1667, 0.1571], ["Ga", 0.8333, 0.5, 0.1571], ["Ga", 0.0, 0.8333, 0.1571], ["Ga", 1.0, 0.3333, 0.1571], ["N", 0.0, 0.5, 0.17], ["N", 0.1667, 0.8333, 0.17], ["N", 0.0, 0.0, 0.17], ["N", 0.1667, 0.3333, 0.17], ["N", 0.3333, 0.6667, 0.17], ["N", 0.3333, 0.1667, 0.17], ["N", 0.5, 0.5, 0.17], ["N", 0.6667, 0.8333, 0.17], ["N", 0.5, 0.0, 0.17], ["N", 0.6667, 0.3333, 0.17], ["N", 0.8333, 0.6667, 0.17], ["N", 0.8333, 0.1667, 0.17], ["Ga", 0.0, 0.5, 0.2095], ["Ga", 0.1667, 0.8333, 0.2095], ["Ga", 0.0, 0.0, 0.2095], ["Ga", 0.1667, 0.3333, 0.2095], ["Ga", 0.3333, 0.6667, 0.2095], ["Ga", 0.3333, 0.1667, 0.2095], ["Ga", 0.5, 0.5, 0.2095], ["Ga", 0.6667, 0.8333, 0.2095], ["Ga", 0.5, 0.0, 0.2095], ["Ga", 0.6667, 0.3333, 0.2095], ["Ga", 0.8333, 0.6667, 0.2095], ["Ga", 0.8333, 0.1667, 0.2095], ["N", 0.1667, 0.6667, 0.2224], ["N", 0.3333, 1.0, 0.2224], ["N", 0.1667, 0.1667, 0.2224], ["N", 0.3333, 0.5, 0.2224], ["N", 0.5, 0.8333, 0.2224], ["N", 0.5, 0.3333, 0.2224], ["N", 0.6667, 0.6667, 0.2224], ["N", 0.8333, 1.0, 0.2224], ["N", 0.6667, 0.1667, 0.2224], ["N", 0.8333, 0.5, 0.2224], ["N", 0.0, 0.8333, 0.2224], ["N", 1.0, 0.3333, 0.2224], ["H", 0.3333, 1.0, 0.243], ["H", 0.1667, 0.1667, 0.243], ["H", 0.3333, 0.5, 0.243], ["H", 0.5, 0.8333, 0.243], ["H", 0.6667, 0.6667, 0.243], ["H", 0.6667, 0.1667, 0.243], ["H", 0.8333, 0.5, 0.243], ["H", 0.0, 0.8333, 0.243], ["H", 1.0, 0.3333, 0.243], ["O", 0.8617, 0.4725, 0.6421], ["O", 0.9782, 0.4893, 0.5997], ["O", 0.7863, 0.2687, 0.676], ["O", 0.7934, 0.8005, 0.7102], ["O", 0.3656, 0.5363, 0.8435], ["P", 0.8496, 0.4897, 0.6116], ["O", 0.7997, 0.84, 0.9248], ["O", 0.0058, 0.0581, 0.6032], ["O", 0.6887, 0.8857, 0.7588], ["O", 0.2896, 0.1298, 0.964], ["O", 0.2042, 0.2152, 0.7731], ["P", 0.011, 0.2046, 0.8741], ["O", 0.6187, 0.8517, 0.6009], ["O", 0.1415, 0.2114, 0.8619], ["P", 0.7007, 0.1103, 0.6844], ["O", 0.6008, 0.0334, 0.8114], ["Sc", 0.6127, 0.8542, 0.6389], ["P", 0.5317, 0.7895, 0.7573], ["Sc", 0.2312, 0.1656, 0.8937], ["O", 0.0107, 0.1409, 0.9023], ["P", 0.2587, 0.5037, 0.6197], ["O", 0.5979, 0.0883, 0.7067], ["O", 0.6455, 0.5211, 0.8492], ["O", 0.3319, 0.7041, 0.9647], ["O", 0.9445, 0.5164, 0.8737], ["O", 0.0447, 0.3594, 0.8822], ["O", 0.7923, 0.5864, 0.6892], ["O", 0.4668, 0.6441, 0.7658], ["P", 0.6378, 0.4285, 0.8241], ["Sc", 0.776, 0.208, 0.8292], ["O", 0.2027, 0.8753, 0.6035], ["O", 0.0049, 0.2176, 0.6409], ["O", 0.8328, 0.5049, 0.9233], ["P", 0.451, 0.718, 0.9465], ["O", 0.7075, 0.3466, 0.8339], ["O", 0.8064, 0.6131, 0.9655], ["Sc", 0.432, 0.0427, 0.6814], ["O", 0.6979, 0.8242, 0.8785], ["O", 0.3401, 0.012, 0.6446], ["P", 0.7596, 0.7583, 0.8987], ["O", 0.84, 0.1539, 0.6031], ["O", 0.1871, 0.3764, 0.6013], ["O", 0.335, 0.6395, 0.6033], ["Sc", 0.5777, 0.9343, 0.889], ["Sc", 0.8215, 0.9864, 0.7273], ["O", 0.7098, 0.3499, 0.963], ["O", 0.5038, 0.8065, 0.7256], ["O", 0.529, 0.5044, 0.6008], ["O", 0.4822, 0.8073, 0.9223], ["O", 0.18, 0.3557, 0.7358], ["Sc", 0.7717, 0.5162, 0.8847], ["P", 0.0353, 0.4667, 0.8611], ["P", 0.3288, 0.6555, 0.8439], ["P", 0.3362, 0.0076, 0.614], ["O", 0.5171, 0.2595, 0.6893], ["Sc", 0.7164, 0.4946, 0.7603], ["O", 0.4469, 0.7566, 0.8643], ["O", 0.0219, 0.0851, 0.7372], ["O", 0.3897, 0.1558, 0.8765], ["P", 0.5189, 0.0169, 0.7861], ["O", 0.6185, 0.1244, 0.7643], ["O", 0.8401, 0.2393, 0.7914], ["P", 0.3936, 0.7499, 0.7018], ["O", 0.8271, 0.1469, 0.9617], ["O", 0.8414, 0.1741, 0.7423], ["O", 0.1603, 0.011, 0.9218], ["P", 0.1651, 0.2036, 0.7434], ["O", 0.7161, 0.5247, 0.8006], ["O", 0.818, 0.9744, 0.6385], ["O", 0.877, 0.135, 0.8582], ["O", 0.3988, 0.0451, 0.7887], ["P", 0.2262, 0.4399, 0.7079], ["P", 0.5259, 0.1597, 0.8846], ["P", 0.3404, 0.4128, 0.9454], ["O", 0.2747, 0.5999, 0.7138], ["O", 0.3482, 0.4304, 0.6974], ["Sc", 0.6559, 0.1485, 0.9398], ["O", 0.1464, 0.8667, 0.963], ["O", 0.97, 0.5133, 0.9642], ["O", 0.0255, 0.0111, 0.9625], ["O", 0.3386, 0.1399, 0.6026], ["O", 0.6313, 0.6035, 0.9001], ["Sc", 0.6928, 0.4055, 0.6698], ["O", 0.2035, 0.3593, 0.9615], ["O", 0.7326, 0.0597, 0.9135], ["O", 0.7128, 0.361, 0.6018], ["O", 0.9855, 0.3921, 0.835], ["O", 0.85, 0.6249, 0.6035], ["O", 0.4613, 0.7389, 0.6767], ["O", 0.4597, 0.4324, 0.9639], ["O", 0.6257, 0.5481, 0.7255], ["Sc", 0.9885, 0.3674, 0.6576], ["O", 0.4615, 0.8701, 0.7723], ["Sc", 0.8758, 0.045, 0.9332], ["O", 0.5149, 0.3331, 0.7568], ["P", 0.1587, 0.0026, 0.9521], ["O", 0.3137, 0.7169, 0.8192], ["O", 0.0959, 0.385, 0.6912], ["P", 0.5272, 0.5266, 0.631], ["O", 0.3676, 0.4835, 0.6372], ["O", 0.1637, 0.5144, 0.6401], ["O", 0.4661, 0.0029, 0.6031], ["O", 0.6171, 0.6735, 0.6405], ["O", 0.8734, 0.7375, 0.8863], ["P", 0.8332, 0.5005, 0.9531], ["P", 0.7761, 0.6574, 0.7148], ["O", 0.5855, 0.0965, 0.8642], ["Sc", 0.3844, 0.2214, 0.7841], ["O", 0.524, 0.0299, 0.9649], ["P", 0.7851, 0.2319, 0.7628], ["O", 0.3204, 0.3259, 0.9205], ["O", 0.3883, 0.564, 0.9338], ["O", 0.6354, 0.3075, 0.893], ["O", 0.5999, 0.0323, 0.6601], ["O", 0.1877, 0.5937, 0.8622], ["O", 0.7966, 0.3698, 0.7548], ["O", 0.5791, 0.7516, 0.9643], ["O", 0.5597, 0.4269, 0.6458], ["O", 0.2714, 0.1883, 0.7264], ["P", 0.9163, 0.0975, 0.6213], ["O", 0.4843, 0.3304, 0.8171], ["Sc", 0.4605, 0.3507, 0.7169], ["Sc", 0.5445, 0.6258, 0.8634], ["O", 0.496, 0.0615, 0.9093], ["O", 0.8662, 0.6559, 0.7382], ["O", 0.3306, 0.8439, 0.6994], ["O", 0.797, 0.0544, 0.6908]]}, "definitions": "The barrier for holes is the channel's valence edge less the insulator's, and that for electrons is the insulator's conduction edge less the channel's. By our own rule, the glass's valence edge passes over one filled level for every 20 anions, which in oxides usually puts it 0.2 to 0.7 eV under the highest, and with nitrogen can put it further. Its conduction edge passes over up to as many empty levels that are spread over fewer than ten atoms.", "run_times": ["r²SCAN and HSE06 on the channel's crystal (4 atoms): 11 s on 16 vCPUs (Intel Xeon).", "melt, quench and vibrations of the glass with PET-MAD, 6 runs (112 atoms): 1,567 to 2,233 s each on 4 vCPUs (AMD EPYC, Intel Xeon).", "r²SCAN relaxation of the glass in the DFT code, 6 runs (112 atoms): 344 to 1,344 s each on 16 vCPUs (Intel Xeon).", "levels of the glass in the DFT code, once with HSE06 and twice with dielectric-dependent PBE0, 6 runs (112 atoms): 433 to 582 s each on 16 vCPUs (Intel Xeon).", "melt and quench of the insulator on the channel with PET-MAD, 10 runs (295 atoms): 1,444 to 1,833 s each on 16 vCPUs (AMD EPYC).", "r²SCAN relaxation of the stack in the DFT code, 10 runs (385 atoms): 438 to 1,100 s each on 16 vCPUs (Intel Xeon)."]}